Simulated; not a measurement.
{"formula": "Ca2CoAuN", "space_group": "P4/mmm", "property": "altermagnetism and spin splitting", "method": {"name": "r²SCAN", "program": "dft", "known_error": "Its classing of a given order agreed with a second analysis for all 137 antiferromagnets in our tests, so it is as sure as the calculated order and structure."}, "notes": ["In the calculated order, spins are opposed in all of the Co–Co pairs at 3.55 Å and in none at 5.03 Å. The real crystal's pattern can be another.", "The values leave out spin–orbit coupling.", "The remaining notes are on the crystal's structure and ground state.", "r²SCAN can give a metal moments that are too large, or that the real one lacks, and can choose the wrong order."], "values": {"is_altermagnet": false, "largest_spin_moment_within_a_sphere_μB": 1.21}, "structure": {"cell": {"a": 5.029, "c": 3.548}, "sites": [["Ca", "2e", 0, 0.5, 0.5], ["Co", "1a", 0, 0, 0], ["Au", "1c", 0.5, 0.5, 0], ["N", "1b", 0, 0, 0.5]], "relaxed_in": "r²SCAN", "starting_structure": "a calculated one from the Open Quantum Materials Database"}, "ground_state": {"method": "r²SCAN", "program": "dft", "energy_above_hull_meV_per_atom": 28, "magnetic_order": "antiferromagnetic"}, "notes_on_the_results": {"notes": ["It isn't an altermagnet, since a translation takes one spin's atoms to the other's, which makes the two spins' bands the same at every k-point. None of the orders that were searched is one."]}}